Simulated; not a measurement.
{"formula": "Tb(SeO3)Cl", "space_group": "Pnma", "property": "refractive index and optical absorption", "method": {"name": "r²SCAN by independent particles, moved to HSE06's gap, without excitons, local fields, phonons or spin–orbit coupling", "program": "our DFT code"}, "notes": ["Local fields, which are strong in a molecule or a molecular ion, would lower the index most along its bonds, and can halve the birefringence. The 4f electrons of Tb are held in the core, so every transition from or to them is missing, and the real crystal can absorb light below these onsets.", "The onsets share the error of HSE06's gap. In our tests on 19 crystals other than halides to which it gave over 6 eV, HSE06 missed the measured gap, mostly an edge of absorption, by 0.65 eV on average, and was usually too narrow.", "Coordinates of k are in the reciprocal axes of the conventional cell.", "The remaining notes are on the crystal's structure and ground state.", "Tb is calculated as trivalent, with its 4f electrons held in the core, so their moment and levels are left out. Its PAW file is pslibrary's, regenerated with an added f projector that was set by agreement with VASP.", "Tb's filled 4f level can really lie above the anions' bands, and narrow the gap greatly.", "The gap in r²SCAN is usually too narrow, unless a real 4f level lies inside it."], "values": {"refractive_index_at_long_wavelengths": 1.79, "electronic_permittivity": 3.19, "refractive_index_at_589_nm": 1.81, "refractive_index_at_589_nm_by_polarisation": {"along a": 1.76, "along b": 1.81, "along c": 1.87}, "birefringence_at_long_wavelengths": 0.094, "birefringence_at_589_nm": 0.102, "abbe_number": 41, "onset_of_direct_absorption_at_1_per_μm_eV": 6.12, "onset_above_band_gap_eV": 0.08, "onset_of_direct_absorption_at_10_per_μm_eV": 6.14, "direct_absorption_at_589_nm_per_μm": 0, "efficiency_of_an_ideal_solar_cell_0.5_μm_thick_by_direct_absorption_percent": 0.0}, "structure": {"cell": {"a": 7.308, "b": 6.977, "c": 8.832}, "sites": [["Tb", "4c", 0.1046, 0.25, 0.0385], ["Se", "4c", 0.2117, 0.25, 0.6319], ["Cl", "4c", 0.4376, 0.25, 0.1841], ["O", "4c", 0.2507, 0.25, 0.8185], ["O", "8d", 0.1413, 0.5736, 0.069]], "relaxed_in": "r²SCAN", "starting_structure": "a calculated one from the Materials Project"}, "ground_state": {"method": "r²SCAN", "program": "our DFT code", "energy_above_hull_meV_per_atom": 0, "magnetic_order_without_4f_moments": "none"}, "notes_on_the_results": {"notes": ["Every transition is moved up by 1.03 eV, which makes the least direct gap 6.12 eV, as in HSE06. The band gap in HSE06 is 6.04 eV, and without phonons nothing is absorbed between the two.", "The transition across r²SCAN's least direct gap, at a point near k = (0.38, 0.25, 0.08), is weak: its Kane energy 2|p|²/m is 0.57 eV, as a mean over polarisations (0.06 along a, 1.6 along b and 0.01 along c). That is summed over the 2 transitions within about 0.03 eV of the lowest. The first transition at that point whose mean Kane energy is 1 eV or more lies 1.44 eV higher. But absorption is strong just above that gap, so the transition across the least direct gap doesn't describe the edge.", "Some polarisation reaches 1 per μm at 6.12 eV, and at 6.24 eV all of them do, a spread of 0.12 eV. By axis, it is first reached at 6.13 eV along a, 6.12 eV along b and 6.24 eV along c.", "Up to 13 eV, the mean ε₂, smoothed, has 6 peaks, of which the lowest in energy and the most prominent are 1.5 at 6.3 eV, 3.6 at 7.2 eV, 4.3 at 8.9 eV and 4.1 at 12.2 eV."], "on_the_method": {"known_error": "We have no test with 4f electrons held in the core, and in our tests on 54 other crystals with direct gaps over 1.2 eV, it missed the refractive index measured below the gap by 3% on average."}}, "run_times": {"this_property": ["Our DFT code, HSE06 single point with band energies (24 atoms, 3×3×3 k-mesh, bands at 9 k-points): 7.2 min on 16 vCPUs (AMD EPYC).", "Our DFT code, r²SCAN single point with independent-particle optics, 2 runs (24 atoms, 36 k-points): 26 s (1 k-point for the optics, 73 empty bands) and 11 min (108 empty bands) on 4 vCPUs (AMD EPYC).", "Together these used 2.7 vCPU-hours."]}}